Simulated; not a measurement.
{"film": "amorphous silicon oxycarbide with 9% C and no H", "gas": "H₂O", "method": "Plane-wave PAW DFT in VASP 6.6.1, at Γ, in fixed periodic cells with one neutral molecule or atom of the gas. The learned potential PET-MAD-S 1.6, with D3, proposed the sites and paths, and chose the optimiser's steps. Any structure here was then relaxed on r²SCAN+rVV10's own forces, with a cutoff of 400 eV and VASP's standard PAW datasets for most non-metals. Those settings also gave the vibrations, and leave multiple bonds such as N₂'s about 1% too long. Energies are single points at those structures, with more accurate datasets and a cutoff of 600 eV, in r²SCAN+rVV10, rev-vdW-DF2, PBE0-D3(BJ) and r²SCAN. The last lacks long-range dispersion, and any of them may prefer another site or path than the first's. Spin is assumed to be absent. Energies have no zero-point or thermal term, unless they say so.", "cells": "The film is modelled by 5 periodic cells, with no surface, which were chosen from 12 for a low energy and a wide gap. Each was built from chosen groups, with no dangling bond, by Wooten, Winer and Weaire's bond switching on our own rough springs, at a chosen 2.3 g/cm³, so its chemistry is assumed, and a deposited film has more defects. The learned potential PET-MAD-S 1.6 then relaxed each, with or without a brief anneal, and kept whichever of 50 or more local disturbances lowered it, and r²SCAN+rVV10 relaxed it to zero stress. This case tried 5 of them, with their atoms relaxed again in VASP.", "check_against_measurements": "This case has no verdict of its own. r²SCAN+rVV10's medians, with zero-point energy, were compared with measurements by marks that were set beforehand. Plain, melt-quenched amorphous SiO₂ passes, against silica glass. For He, Ne, H₂, O₂, Ar and N₂ the barriers to diffusion are off by 0.11 eV (14%) on average, and the permeabilities, at 200 to 1,000 °C, by a factor of 5. With Kr too, the permeabilities' activation energies are off by 0.16 eV (19%). Ar's barriers are too high, and O₂'s and N₂'s too low. SiO₂ of ordinary density that was built by bond switching is too open: its permeabilities are about 30 times too high, and their activation energies just miss their mark of 25%. A looser set of four barriers to diffusion, whose real films may differ from these cells, is off by 44%, and misses its mark of 35%. He's in amorphous ZrSiO₄ is within 1%, and water's is too low by under 10% in SiO₂ and by about a quarter in porous SiCOH, but H₂'s in hydrogenated carbon is six times too high. Against membranes that probably have pores or defects, with no mark, the activation energies of He and H₂ in SiC:H are six to eight times too high, and in the most methylated SiCOH, He's is about 20% too high and CO₂'s a third of the measured one. So a deposited film may pass a gas far more easily than these cells do.", "known_errors": "These are of the barrier to permeation in r²SCAN+rVV10, with percentages of the values' mean size. A case's cells scatter by 0.42 eV (37%) on average, as a standard deviation, so a median of five is itself rough. In cells of 22 films, nearly all of light elements, eight k-points or single points in a second code (our DFT code) each moved it by under 0.01 eV (under 1%) on average. Relaxing at the final settings moved it by 0.02 eV (1%), mostly through one cell that fell by a fifth. In the learned potential, eight copies of the cell with one molecule lowered it by 0.04 eV (3%) on average, and by up to 0.12 eV, in the 20 that converged. A harder search from another seed gave the same value, to 0.03 eV, in 24 of 28 cells, a lower one in two, a higher one in one, and no path in one. ", "film_alone": {"atoms_in_a_cell": {"Si": 42, "C": 10, "O": 64}, "density_g_per_cm3": 2.39, "median_gap_at_Γ_eV": {"r²SCAN+rVV10": 5.06, "rev-vdW-DF2": 4.44, "PBE0-D3(BJ)": 6.71, "r²SCAN": 5.12}}, "definitions": "A cell's path is the lowest that was found on which the gas can go on without end, in any one direction, through the periodic film. A window is a narrow place between two voids, and a top is a maximum of the energy along a path. The barrier to permeation is the highest top's energy minus the free gas's, and is negative where the whole path lies below that. The barrier to diffusion is that top's energy minus the cell's lowest site's, for a gas that has come to equilibrium among the sites. The gas has to stay whole, with no new covalent bond, though it may bind to a metal's ion, and H₂O, NH₃, HF and H₂ to any cation. Nothing here includes pinholes, cracks, grain boundaries, pores wider than a cell or transport after a reaction, any of which can carry far more in a real film. The potential searched the windows, dropping any hop in which the gas reacts, and it alone shows that a path joins up. DFT converged those of its tops that could be the highest, and their rivals, and then relaxed to both sides of the highest. A ring is a loop of the film's bonds at that top. The gas is followed in straight lines from the top to the minima on both sides, and may cross the smallest ring well before or after the top, which counts only if that ring is still whole. A larger ring is also named if one was found around the gas at the top. A top's lowest vibration is taken for the one along the path, and is left out. The gas's vibrations are harmonic, with the film held. One whose force constant is negative or under 0.05 eV/Å² is listed as soft, and is raised to that wherever it's used. The film's strain energy is that of its atoms as they stand, with the gas taken away, minus the relaxed film's. Two of the film's atoms count as bonded up to 0.33 Å beyond their covalent radii's sum, but not a metal to a metal, Si or Ge, nor two cations that only share an edge. A bond is listed as broken or made only if their distance also changes by more than 0.5 Å.", "cells_with_a_value": 5, "doubts": ["Some of these results are doubtful; see the notes after them."], "median_barrier_to_permeation_eV": {"r²SCAN+rVV10": -0.01, "rev-vdW-DF2": 0.15, "PBE0-D3(BJ)": 0.02, "r²SCAN": 0.18}, "methods_with_dispersion_agree_on_that": {"on_the_sign": false, "spread_eV": 0.16}, "median_barrier_to_diffusion_eV": {"r²SCAN+rVV10": 0.84, "rev-vdW-DF2": 0.91, "PBE0-D3(BJ)": 0.77, "r²SCAN": 0.85}, "r²SCAN+rVV10's_medians_with_the_gas's_zero-point_energy_eV": {"permeation": 0.08, "diffusion": 0.81}, "rough_permeability": {"about": "By transition-state theory at each cell's highest top alone: (kT/h) × (q_top/q_gas) × exp(−E/kT) × L²/(3V) ÷ RT. E is the barrier to permeation with no zero-point energy, L the path's repeat and V the cell's volume. q_top is the partition function of the gas's vibrations there, less the lowest, and q_gas the free ideal gas's in a unit volume, both from the bottoms of their wells. Every method takes r²SCAN+rVV10's vibrations. For a dilute gas, the flux through a film is this times the difference in pressure, divided by the thickness. It leaves out other paths and tops, tunnelling, the film's own motion and any change in the film on heating. It's therefore uncertain by a power of ten at best, and by many where the barrier is high, the film is cold or the cells differ. At 25 °C the median cell's lowest site would be half full at about 1e1 Pa, above which the gas isn't dilute and this may not hold.", "median_log10_of_mol_per_m_s_Pa": {"25 °C": {"r²SCAN+rVV10": -16.5, "rev-vdW-DF2": -19.2, "PBE0-D3(BJ)": -17.0, "r²SCAN": -19.7}, "200 °C": {"r²SCAN+rVV10": -16.1, "rev-vdW-DF2": -17.8, "PBE0-D3(BJ)": -16.4, "r²SCAN": -18.1}, "400 °C": {"r²SCAN+rVV10": -15.8, "rev-vdW-DF2": -17.0, "PBE0-D3(BJ)": -16.0, "r²SCAN": -17.2}, "900 °C": {"r²SCAN+rVV10": -15.3, "rev-vdW-DF2": -16.0, "PBE0-D3(BJ)": -15.4, "r²SCAN": -16.1}}, "r²SCAN+rVV10's_in_each_cell": {"25 °C": [-30.1, -10.5, -16.5, -18.5, -14.2], "200 °C": [-24.9, -11.9, -16.1, -17.4, -14.4], "400 °C": [-22.2, -12.5, -15.8, -16.8, -14.5], "900 °C": [-19.4, -12.9, -15.3, -16.0, -14.3]}}, "by_cell": {"cell 1": {"search": "The potential tried 72 windows and relaxed 41 hops among 50 sites, in 33,026 force calls. The path repeats after 11.7 Å. DFT was run at 2 of its 7 tops, and at 1 of rival paths.", "highest_top": {"energy_above_the_free_gas_eV": {"r²SCAN+rVV10": 0.75, "rev-vdW-DF2": 0.87, "PBE0-D3(BJ)": 0.82, "r²SCAN": 0.98}, "r²SCAN+rVV10": {"it_is": "a converged saddle", "zero-point_energy_above_the_free_gas's_eV": 0.12, "gas's_wavenumbers_per_cm": [300, 390, 490, 600, 750, 1610, 3540, 3620], "gas's_bonds_Å": [0.975, 0.977], "nearest_contacts_Å": "H···O 1.69, H···O 1.76, H···O 2.22, O···Si 2.36, O···O 2.37, H···Si 2.52", "gas's_Bader_charge": -0.01, "from_its_centre_to_the_untouched_film's_nearest_atom_Å": 1.54, "film's_largest_move_Å": "O 0.95", "film's_strain_energy_eV": 1.21, "film's_bonds_changed": "none", "gas's_atoms_from_its_centre_Å": "O 0.02 -0.01 0.06; H -0.25 -0.63 -0.65; H -0.11 0.87 -0.33", "film's_atoms_within_4_Å_of_that_centre": "Si -0.50 -0.16 2.35; O 1.11 -0.04 2.17; O -2.24 0.54 -0.88; O -0.44 -2.30 -0.86; O 0.54 2.01 -1.50; Si -0.01 -2.78 0.65; O 2.27 1.70 0.46; Si 2.45 0.51 1.51; Si -3.00 -0.34 0.29; C -2.38 0.37 1.85; C -0.67 -2.10 2.30; O 1.57 -2.81 0.60; Si 1.99 2.44 -0.92; O 3.22 -0.72 0.81; O -1.74 3.00 0.75; Si -1.93 -2.82 -1.29; C -2.91 -2.27 0.28; O -0.44 0.93 3.65; Si -2.86 1.51 -2.02; Si -0.34 3.01 -2.44; Si 3.08 -2.31 0.60; Si -2.75 2.17 1.73; O -2.36 -1.84 -2.52; O -1.60 2.09 -2.93"}}, "barrier_to_diffusion_eV": {"r²SCAN+rVV10": 1.35, "rev-vdW-DF2": 1.38, "PBE0-D3(BJ)": 1.32, "r²SCAN": 1.39}, "the_step_across_that_top_in_r²SCAN+rVV10": {"gas's_move_Å": 3.3, "film's_largest_move_Å": 1.0, "smallest_ring_found_that_the_gas_passes_through": "Si₇C₂O₅", "top_above_the_minima_on_its_two_sides,_at_the_relaxations'_settings_eV": [1.26, 0.43]}}, "cell 2": {"search": "The potential tried 63 windows and relaxed 57 hops among 50 sites, in 34,417 force calls. The path repeats after 11.6 Å. DFT was run at 11 of its 11 tops, and at 5 of rival paths.", "highest_top": {"energy_above_the_free_gas_eV": {"r²SCAN+rVV10": -0.29, "rev-vdW-DF2": -0.24, "PBE0-D3(BJ)": -0.26, "r²SCAN": -0.15}, "r²SCAN+rVV10": {"zero-point_energy_above_the_free_gas's_eV": 0.06, "gas's_wavenumbers_per_cm": [90, 120, 200, 260, 360, 1600, 3770, 3870], "gas's_bonds_Å": [0.966, 0.966], "nearest_contacts_Å": "H···O 2.17, H···O 2.32, H···O 2.42, O···O 2.98, H···Si 3.08, H···O 3.14", "gas's_Bader_charge": 0.0, "from_its_centre_to_the_untouched_film's_nearest_atom_Å": 2.95, "film's_largest_move_Å": "O 0.04", "film's_strain_energy_eV": 0.02, "film's_bonds_changed": "none", "gas's_atoms_from_its_centre_Å": "O 0.00 0.05 0.04; H -0.27 -0.86 0.22; H 0.35 0.03 -0.86", "film's_atoms_within_4_Å_of_that_centre": "O 1.57 1.31 -2.12; O 0.91 0.10 2.87; O 0.35 -1.73 -2.52; O -1.42 -2.66 -0.69; Si -1.06 -2.47 -2.28; O -1.18 1.71 2.89; Si -0.44 0.50 3.69; Si 3.13 1.39 -1.64; O 3.68 0.01 -1.01; O -0.44 0.65 -3.83; Si 2.52 0.05 3.06; Si 0.86 1.57 -3.57"}}, "barrier_to_diffusion_eV": {"r²SCAN+rVV10": 0.34, "rev-vdW-DF2": 0.33, "PBE0-D3(BJ)": 0.31, "r²SCAN": 0.29}, "the_step_across_that_top_in_r²SCAN+rVV10": {"gas's_move_Å": 3.7, "film's_largest_move_Å": 0.3, "smallest_ring_found_that_the_gas_passes_through": "Si₁₂CO₁₁", "larger_ring_found_around_the_gas_at_the_top": "Si₁₄C₂O₁₂", "top_above_the_minima_on_its_two_sides,_at_the_relaxations'_settings_eV": [0.2, 0.07]}}, "cell 3": {"search": "The potential tried 71 windows and relaxed 47 hops among 45 sites, in 39,118 force calls. The path repeats after 11.5 Å. DFT was run at 1 of its 7 tops, and at 4 of rival paths.", "highest_top": {"energy_above_the_free_gas_eV": {"r²SCAN+rVV10": -0.01, "rev-vdW-DF2": 0.15, "PBE0-D3(BJ)": 0.02, "r²SCAN": 0.18}, "r²SCAN+rVV10": {"it_is": "a converged saddle", "zero-point_energy_above_the_free_gas's_eV": 0.1, "gas's_wavenumbers_per_cm": [180, 270, 340, 400, 470, 1610, 3760, 3830], "gas's_bonds_Å": [0.965, 0.965], "nearest_contacts_Å": "H···O 1.71, H···O 1.82, O···O 2.56, H···O 2.71, H···Si 2.77, H···Si 2.82", "gas's_Bader_charge": -0.03, "from_its_centre_to_the_untouched_film's_nearest_atom_Å": 2.36, "film's_largest_move_Å": "O 0.28", "film's_strain_energy_eV": 0.18, "film's_bonds_changed": "none", "gas's_atoms_from_its_centre_Å": "O 0.01 -0.06 -0.01; H -0.31 0.62 -0.61; H 0.22 0.39 0.81", "film's_atoms_within_4_Å_of_that_centre": "O -1.15 1.15 -2.01; O 0.80 -2.32 0.91; O 0.24 1.06 2.50; O -0.19 -2.61 -1.42; Si -0.22 -3.19 0.09; O 2.25 -0.64 2.29; O 1.03 0.07 -3.24; Si 1.47 -2.05 2.30; O -2.43 1.46 2.03; Si -0.48 0.63 -3.43; Si 1.67 0.60 3.17; Si -1.14 1.75 2.98; Si -2.53 2.02 -1.85; O 0.20 -1.85 3.32; O -3.23 2.05 -0.37; O -0.96 3.75 0.43; O -1.70 -3.47 0.70"}}, "barrier_to_diffusion_eV": {"r²SCAN+rVV10": 0.84, "rev-vdW-DF2": 0.91, "PBE0-D3(BJ)": 0.77, "r²SCAN": 0.85}, "the_step_across_that_top_in_r²SCAN+rVV10": {"gas's_move_Å": 3.7, "film's_largest_move_Å": 0.3, "smallest_ring_found_that_the_gas_passes_through": "Si₉O₉", "top_above_the_minima_on_its_two_sides,_at_the_relaxations'_settings_eV": [0.6, 0.42]}}, "cell 4": {"search": "The potential tried 71 windows and relaxed 34 hops among 48 sites, in 29,755 force calls. The path repeats after 11.8 Å. DFT was run at 1 of its 6 tops, and at 2 of rival paths.", "highest_top": {"energy_above_the_free_gas_eV": {"r²SCAN+rVV10": 0.08, "rev-vdW-DF2": 0.22, "PBE0-D3(BJ)": 0.19, "r²SCAN": 0.3}, "r²SCAN+rVV10": {"it_is": "a converged saddle", "zero-point_energy_above_the_free_gas's_eV": 0.11, "gas's_wavenumbers_per_cm": [240, 320, 370, 400, 500, 1590, 3780, 3880], "gas's_bonds_Å": [0.963, 0.966], "nearest_contacts_Å": "H···O 1.88, H···O 2.21, H···O 2.47, H···O 2.48, H···O 2.60, O···O 2.63", "gas's_Bader_charge": -0.01, "from_its_centre_to_the_untouched_film's_nearest_atom_Å": 2.28, "film's_largest_move_Å": "O 0.25", "film's_strain_energy_eV": 0.28, "film's_bonds_changed": "none", "gas's_atoms_from_its_centre_Å": "O 0.03 -0.04 -0.04; H 0.26 0.87 0.18; H -0.74 -0.26 0.49", "film's_atoms_within_4_Å_of_that_centre": "O 2.36 0.62 -0.46; O -0.83 -2.15 -1.11; O -1.91 0.70 1.61; O 1.04 -0.88 -2.32; Si 2.31 -0.78 -1.31; Si -0.51 -1.37 -2.51; O 0.50 1.34 2.72; O -2.95 0.64 -0.90; O -0.64 3.17 0.32; O 2.72 -1.88 -0.13; Si -1.10 1.40 2.84; Si -3.18 1.07 0.61; O -1.78 -0.38 -2.90; Si 3.57 0.88 0.60; Si -2.08 -3.13 -0.79; O 2.88 1.95 1.66; O -3.31 -2.08 -0.56; O 1.76 3.53 -0.67"}}, "barrier_to_diffusion_eV": {"r²SCAN+rVV10": 1.0, "rev-vdW-DF2": 0.97, "PBE0-D3(BJ)": 1.0, "r²SCAN": 0.98}, "the_step_across_that_top_in_r²SCAN+rVV10": {"gas's_move_Å": 5.1, "film's_largest_move_Å": 0.2, "smallest_ring_found_that_the_gas_passes_through": "Si₇O₇", "top_above_the_minima_on_its_two_sides,_at_the_relaxations'_settings_eV": [0.45, 0.93]}}, "cell 5": {"search": "The potential tried 71 windows and relaxed 17 hops among 50 sites, in 19,566 force calls. The path repeats after 11.7 Å. DFT was run at 1 of its 8 tops, and at 3 of rival paths.", "highest_top": {"energy_above_the_free_gas_eV": {"r²SCAN+rVV10": -0.12, "rev-vdW-DF2": 0.0, "PBE0-D3(BJ)": -0.06, "r²SCAN": 0.06}, "r²SCAN+rVV10": {"it_is": "the highest of a few structures that were relaxed across the path, as no saddle converged near the proposed one", "zero-point_energy_above_the_free_gas's_eV": 0.08, "gas's_wavenumbers_per_cm": [100, 230, 230, 360, 450, 1590, 3790, 3890], "gas's_bonds_Å": [0.964, 0.965], "nearest_contacts_Å": "H···O 1.98, H···O 2.16, H···O 2.27, H···O 2.56, H···Si 2.86, H···Si 3.04", "gas's_Bader_charge": -0.01, "from_its_centre_to_the_untouched_film's_nearest_atom_Å": 2.4, "film's_largest_move_Å": "O 0.21", "film's_strain_energy_eV": 0.1, "film's_bonds_changed": "none", "gas's_atoms_from_its_centre_Å": "O 0.01 -0.02 0.06; H 0.66 0.11 -0.64; H -0.83 0.26 -0.31", "film's_atoms_within_4_Å_of_that_centre": "O 2.43 0.40 0.75; O -2.38 -0.69 0.85; O -1.91 1.16 -1.71; O 2.52 1.59 -1.60; O -1.10 -0.30 3.20; Si 2.96 1.70 -0.05; O -0.19 3.09 -1.47; Si 2.50 0.45 2.37; Si -2.30 -0.99 2.44; O 1.17 0.88 3.18; Si -1.28 2.44 -2.49; O -3.26 -1.13 -1.57; Si -3.70 -0.94 -0.02; Si -3.00 0.21 -2.45; O 2.39 3.05 0.62"}}, "barrier_to_diffusion_eV": {"r²SCAN+rVV10": 0.7, "rev-vdW-DF2": 0.74, "PBE0-D3(BJ)": 0.67, "r²SCAN": 0.64}, "the_step_across_that_top_in_r²SCAN+rVV10": {"gas's_move_Å": 0.1, "film's_largest_move_Å": 0.1, "top_above_the_minima_on_its_two_sides,_at_the_relaxations'_settings_eV": [0.44, 0.44]}}}, "notes_on_the_results": {"doubts": ["The gas broke up or bonded to the film in 22 of the learned potential's 762 relaxations to a site. Those runs are left out. Many starts force it into tight places, so that share isn't a likelihood. Such a reaction could hold it more tightly, or carry it through in another form. A path also has to go round any hop in which it reacts, which can make the barrier far higher.", "Across cell 5's highest top the gas's centre moves only 0.1 Å, so there it only turns or shifts, and a lower path may avoid that."]}, "run_times": ["r²SCAN+rVV10 relaxation and vibrations of the free gas, in VASP (3 atoms): 507 s on 16 vCPUs (Intel Xeon).", "single points in r²SCAN+rVV10, then rev-vdW-DF2, then r²SCAN, then PBE0-D3(BJ), in VASP, 16 runs (3 to 119 atoms): 158 to 2,123 s each on 16 vCPUs (AMD EPYC, Intel Xeon).", "r²SCAN+rVV10 relaxation of the film alone, in VASP, 6 runs (116 atoms): 166 to 709 s each on 16 vCPUs (AMD EPYC, Intel Xeon).", "the search for sites and paths with the learned potential PET-MAD-S 1.6, 5 runs (119 atoms): 3,016 to 8,630 s each on 16 vCPUs (AMD EPYC).", "r²SCAN+rVV10 relaxation of the gas at a site, in VASP, 19 runs (119 atoms): 169 to 606 s each on 16 vCPUs (AMD EPYC, Intel Xeon).", "r²SCAN+rVV10 search for the saddle at a top, in VASP, 31 runs (119 atoms): 394 to 4,551 s each on 16 vCPUs (AMD EPYC, Intel Xeon).", "r²SCAN+rVV10 relaxations from both sides of the highest top, in VASP, 5 runs (119 atoms): 1,052 to 2,091 s each on 16 vCPUs (AMD EPYC, Intel Xeon).", "single points in r²SCAN+rVV10, in VASP, 10 runs (116 atoms): 217 to 378 s each on 16 vCPUs (AMD EPYC, Intel Xeon).", "r²SCAN+rVV10 vibrations of the gas in the held film, in VASP, 10 runs (119 atoms): 766 to 1,511 s each on 16 vCPUs (AMD EPYC, Intel Xeon)."]}